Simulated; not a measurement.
{"formula": "BeS", "space_group": "R3m", "property": "point defect", "of": {"defect": "interstitial Be"}, "method": {"name": "DD-RSH-CAM supercell at one k-point, with the atoms held where r²SCAN left them after a search in PBEsol, and corrected for its size", "program": "VASP 6.6.1, with our DFT code for the band gap and the permittivities, and pydefect 0.10.1 for the correction", "known_error": "This sort of defect wasn't checked systematically, but donors' levels deeper than 0.1 eV were 0.4 eV from measured ones on average, and anion vacancies' 0.2 eV."}, "notes": ["Charges from +2 to 0 were calculated, in a supercell of 640 atoms whose images lie 13.8 Å apart. There, at one mean-value k-point, away from Γ, VASP relaxed nine defect structures with PBEsol, and then, with r²SCAN, the best at each charge that the defect held. A relaxation stops, often at its first step in the second functional, once it is predicted to gain under 4 meV more in the first or 8 meV in the second, and that gain is counted. One that runs out of steps may have up to 50 meV left. The size correction (after Kumagai and Oba) uses a static permittivity of 7.1.", "The exact exchange is cut off at 13.0 Å, the radius of a sphere of the supercell's volume, but the nearest images lie only 13.8 Å apart. A bond's or an ion's electrons spread over an Å or two, so they partly exchange with their own copies, which lowers the valence band, and can put a level in DD-RSH-CAM too high in the gap by perhaps 0.2 eV.", "Only its likeliest places were calculated, so a lower one may have been missed.", "The remaining notes are on the crystal's structure and ground state.", "The gap in r²SCAN is typically 20 to 30% too narrow, by our tests."], "caution": "Some of these results are doubtful; see the notes after them.", "values": {"stable_charges": null, "transition_levels": null}, "structure": {"cell": {"a": 3.442, "c": 168.76}, "sites": [["Be", "3a", 0, 0, 0], ["Be", "3a", 0, 0, 0.0334], ["Be", "3a", 0, 0, 0.0668], ["Be", "3a", 0, 0, 0.1168], ["Be", "3a", 0, 0, 0.1668], ["Be", "3a", 0, 0, 0.2167], ["Be", "3a", 0, 0, 0.2667], ["Be", "3a", 0, 0, 0.3167], ["Be", "3a", 0, 0, 0.3834], ["Be", "3a", 0, 0, 0.4335], ["Be", "3a", 0, 0, 0.4834], ["Be", "3a", 0, 0, 0.5334], ["Be", "3a", 0, 0, 0.5834], ["Be", "3a", 0, 0, 0.6334], ["Be", "3a", 0, 0, 0.6834], ["Be", "3a", 0, 0, 0.7501], ["Be", "3a", 0, 0, 0.8001], ["Be", "3a", 0, 0, 0.8501], ["Be", "3a", 0, 0, 0.9001], ["Be", "3a", 0, 0, 0.95], ["S", "3a", 0, 0, 0.0125], ["S", "3a", 0, 0, 0.0459], ["S", "3a", 0, 0, 0.0793], ["S", "3a", 0, 0, 0.1293], ["S", "3a", 0, 0, 0.1793], ["S", "3a", 0, 0, 0.2292], ["S", "3a", 0, 0, 0.2792], ["S", "3a", 0, 0, 0.3292], ["S", "3a", 0, 0, 0.396], ["S", "3a", 0, 0, 0.446], ["S", "3a", 0, 0, 0.4959], ["S", "3a", 0, 0, 0.5459], ["S", "3a", 0, 0, 0.5959], ["S", "3a", 0, 0, 0.6458], ["S", "3a", 0, 0, 0.6959], ["S", "3a", 0, 0, 0.7626], ["S", "3a", 0, 0, 0.8126], ["S", "3a", 0, 0, 0.8626], ["S", "3a", 0, 0, 0.9126], ["S", "3a", 0, 0, 0.9625]], "relaxed_in": "r²SCAN", "starting_structure": "a guess, made by putting other elements into another crystal's structure, and relaxing or resizing it with learned potentials"}, "ground_state": {"method": "r²SCAN", "program": "our DFT code", "energy_above_hull_meV_per_atom": 0, "magnetic_order": "none"}, "notes_on_the_results": {"notes": ["VASP then ran DD-RSH-CAM on three of the defect's structures and on the perfect cell, with the atoms held. Those are the states that were stable in r²SCAN or might become so, and the hybrid hasn't tested any other charge. The valence-band top is the perfect cell's highest level, moved by r²SCAN's step from its k-point to the true top, and the gap of 4.7 eV is DD-RSH-CAM's by our DFT code. DD-RSH-CAM's share of exact exchange falls from 100% at short range to 20% at long range, which is the inverse of the crystal's electronic permittivity, and is half way between at 0.4 Å.", "Its levels in DD-RSH-CAM aren't settled, since the exact exchange reaches too far for a supercell of this shape.", "Counting from the valence-band top, the study from r²SCAN's energies, in HSE06's gap of 4.1 eV, has (+2/+1) at 3.15 eV; (+1/0) at 3.45 eV. That puts (+2/+1) 0.95 eV and (+1/0) 0.65 eV below HSE06's conduction-band bottom.", "These further numbers aren't settled. By DD-RSH-CAM's own states, at +2, +1 and 0, (+2/+1) lies 1.02 eV below the conduction-band bottom, and (+1/0) lies 0.83 eV below the conduction-band bottom.", "Another form of this crystal is 1 meV per atom lower, so this one may be unstable to a distortion that this supercell can't hold."]}, "run_times": {"this_property": ["Our DFT code, r²SCAN DFPT permittivity and Born charges with their ground state (40 atoms, 49 k-points, 240-point k-mesh for the field's response in a reduced basis): 9.4 min on 16 vCPUs (AMD EPYC).", "Our DFT code, RPA@r²SCAN dielectric matrix at one q-point with its ground state (40 atoms, 16 k-points, 2,408 empty bands, 100 eV screening cutoff): 8.9 min on 16 vCPUs (Intel Xeon).", "Our DFT code, DD-RSH-CAM single point (40 atoms, 49 k-points): 2.2 min on 32 vCPUs (AMD EPYC).", "Our DFT code, DD-RSH-CAM's screened stand-in single point with band energies (40 atoms, 49 k-points, bands at 1 k-point): 2.2 min on 32 vCPUs (AMD EPYC).", "Our DFT code, r²SCAN single point (40 atoms, 49 k-points): 8 s on 16 vCPUs (Intel Xeon).", "Our DFT code, HSE06 single point with band energies (40 atoms, 49 k-points, bands at 1 k-point): 2.0 min on 32 vCPUs (Intel Xeon).", "Our DFT code, r²SCAN single point with band energies (40 atoms, 100 k-points, bands at 4 k-points): 27 s on 16 vCPUs (Intel Xeon).", "Our DFT code, r²SCAN DFPT Γ-point phonons, permittivity and Born charges with their ground state (40 atoms, 49 k-points, 240-point k-mesh for the field's response in a reduced basis): 77 min on 16 vCPUs (Intel Xeon).", "pydefect, finite-size charge corrections, 10 runs: 9 to 19 s each on 4 vCPUs, summing to 2.0 min.", "Its runs, timed or not, include those on the perfect crystal, and the semilocal search for the defect's structures."]}}